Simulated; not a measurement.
{"formula": "LaFe2Ga2B", "space_group": "P4/mmm", "property": "magnetic ground state among collinear orders", "method": {"name": "r²SCAN", "program": "dft", "known_error": "On metals of V to Ni other than oxides and halides in our tests, it told rightly whether a magnet has a net moment or is an antiferromagnet in 82 of 96, made strong magnets' net moments 14% too large on average, and gave moments to 13 of 22 that have no magnetic order. Its competing phases and elements may have used any of our builds. Put on one zero, their energies agreed within 0.13 meV per atom in nine of ten, but about one magnetic run in fifty ended in another state."}, "notes": ["The moments are spins alone, and a site's is that within a sphere whose radius is about 0.4 of its atom's shortest bond.", "r²SCAN puts the magnetic metals Cr, Fe and Co too low in energy beside many of their compounds, so one that has been made can seem unstable, most of all where that element is among its competing phases.", "Plain r²SCAN's moments in the antiferromagnetic metals that we tested were about right where the measured ones are large, but 1 to 2 μB too high where those are about 2 μB or less. Plain r²SCAN also gives moments, small or large, to many metals that have no magnetic order."], "caution": "Some of these results are doubtful; see the notes after them.", "values": {"magnetic_order": "antiferromagnetic", "kind_of_order_is_decided_in_this_method": true, "net_moment_μB_per_formula_unit": 0.0, "site_moments_μB": {"Fe": [2.11, -2.11]}, "list_of_orders": [{"order": "spins opposed in none of the Fe–Fe pairs at 2.88 Å, none at 4.07 Å and all at 5.72 Å", "energy_meV_per_magnetic_atom": -35}, {"order": "the ground state's order (spins opposed in half of the Fe–Fe pairs at 2.88 Å, all at 4.07 Å and none at 5.72 Å)", "energy_meV_per_magnetic_atom": -35}, {"order": "spins opposed in half of the Fe–Fe pairs at 2.88 Å, all at 4.07 Å and half at 5.72 Å", "energy_meV_per_magnetic_atom": -23}, {"order": "spins opposed in half of the Fe–Fe pairs at 2.88 Å, all at 4.07 Å and all at 5.72 Å", "energy_meV_per_magnetic_atom": -15.8}, {"order": "parallel spins", "energy_meV_per_magnetic_atom": 0}, {"order": "spins opposed in all of the Fe–Fe pairs at 2.88 Å, none at 4.07 Å and none at 5.72 Å", "energy_meV_per_magnetic_atom": 41}]}, "structure": {"cell": {"a": 4.072, "c": 5.707}, "sites": [["La", "1a", 0, 0, 0], ["Fe", "2e", 0, 0.5, 0.5], ["Ga", "2h", 0.5, 0.5, 0.2407], ["B", "1b", 0, 0, 0.5]], "relaxed_in": "r²SCAN", "starting_structure": "a calculated one from the Alexandria database"}, "ground_state": {"method": "r²SCAN", "program": "dft", "energy_above_hull_meV_per_atom": 191}, "notes_on_the_results": {"notes": ["By their coarse meshes of k-points, the list's energies can be several meV off.", "Spins are opposed in half of the Fe–Fe pairs at 2.88 Å and in all at 4.07 Å. The spins form alternating (110) layers, 2.9 Å apart.", "This is the lowest state found from 15 collinear starts. The list's distances and energies, per Fe, are from rougher runs with fewer k-points, on the structure relaxed from parallel spins. With the two compared states relaxed and with the full k-points, this state lies 37 meV per Fe below parallel spins. The order that is lowest in the list has no final run to set against this one, so the pattern of the opposed spins is in doubt. The list leaves out further states, from +60 up.", "In its magnetic order, a distortion strains the crystal by up to 1.0%, which is averaged out in the structure that is given."]}}